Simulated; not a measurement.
{"formula": "Li2EuHfF8", "space_group": "I-4", "property": "magnetocrystalline anisotropy and orbital moments", "method": {"name": "r²SCAN with spin–orbit coupling, in the projected form, by second variation, and then self-consistently", "program": "dft", "known_error": "On insulators of Gd and Eu in our tests, the results that passed our checks missed the measured anisotropy by up to 0.4 meV for each such atom. r²SCAN has no unique form for spins that can tilt. On 60 random magnets with small cells, in the DFT code but with older PAW data and coarser k-meshes, the spin–orbit part in its multicollinear form, which we trust less, differed from the projected form's by a median of 21%, and had the other sign for 6."}, "notes": ["These values belong to the calculated collinear order, which may well not be the real one, and another order would have others.", "A half-filled f shell has next to no orbital moment, so its own anisotropy is small. In our tests on gadolinium and on compounds of it and of europium, the results that passed our checks missed the measured anisotropy by up to 0.4 meV for each such atom in insulators, in r²SCAN, and by up to 1.8 in metals, in PBEsol. Semilocal functionals put europium's filled f levels too high, so where they come near the Fermi level the miss can be larger. In our tests on its compounds they mostly came so near that no result passed them.", "The anisotropy is for 0 K, and includes the dipolar energy. We haven't tested the orbital moments against measurements.", "The remaining notes are on the crystal's structure and ground state.", "r²SCAN can make the volume of a compound of divalent Eu 5% too small.", "r²SCAN puts europium's filled 4f states too high, so the real gap may be much wider than r²SCAN's.", "With spin–orbit coupling a gap in r²SCAN is usually too narrow, so it needn't be nearer the real one than the gap without.", "r²SCAN can choose the wrong magnetic order, or give one to a crystal that really has none."], "caution": "Some of these results are doubtful; see the notes after them.", "values": {"anisotropy_constant_MJ_per_m3": -0.3, "anisotropy_energy_meV_per_magnetic_atom": -0.27, "easy_plane_at_right_angles_to": "c", "direction_is_clear_of_the_known_error": false, "spin_magnetisation_T": 0.56, "orbital_moments_μB": {"spins along c": {"Eu": -0.01}, "spins along [110]": {"Eu": -0.02}}}, "structure": {"cell": {"a": 5.159, "c": 10.949}, "sites": [["Li", "2a", 0, 0, 0], ["Li", "2c", 0, 0.5, 0.25], ["Eu", "2b", 0, 0, 0.5], ["Hf", "2d", 0, 0.5, 0.75], ["F", "8g", 0.1292, 0.2849, 0.9078], ["F", "8g", 0.1852, 0.7886, 0.3129]], "relaxed_in": "r²SCAN", "starting_structure": "a calculated one, made by putting other elements into a structure from the Materials Project or the Crystallography Open Database and relaxing it with the learned potential PET-OMat"}, "ground_state": {"method": "r²SCAN", "program": "dft", "energy_above_hull_meV_per_atom": 2, "magnetic_order": "ferromagnetic", "kind_of_order_is_decided_in_this_method": false}, "notes_on_the_results": {"notes": ["Spin–orbit coupling is added to the collinear state by second variation, and then self-consistently. In r²SCAN the spin moments within atomic spheres are Eu 6.75 μB. Without spin–orbit coupling, and on a rough k-mesh, the gap is about 0.9 eV. With the coupling, the narrowest in the self-consistent runs is 0.59 eV.", "The spins come out lying in the plane at right angles to c. Along c they cost 0.270 meV per magnetic atom more, so K = −0.296 MJ/m³. K is less than semilocal functionals can miss by for half-filled f shells, so which direction is easier isn't settled.", "In meV per magnetic atom, the energy along [110] less that along c is made of −0.244 from spin–orbit coupling in second variation, −0.005 from making it self-consistent and −0.020 from the dipolar fields between the atoms (without a sample's shape). Half the change in each element's spin–orbit energy is Li +0.000, Eu −0.379, Hf +0.078, F −0.001. That splits what two elements cause together equally between them, and would add up to the first part if second order were exact.", "Orbital moments are means over a site's atoms, projected on orthogonalised (Löwdin) atomic orbitals, in second variation, and positive where parallel to the atom's spin.", "The anisotropy field 2|K|/M would be 1.33 T, but no field, magnetic hardness or energy product is given as a value, since K's sign isn't settled.", "The dipolar part is summed over the spin density of the run without spin–orbit coupling. It leaves out each atom's field on itself, taking an atom to be all the points that lie nearest to it. With touching spheres as the atoms, it would be −0.022 meV per magnetic atom, in place of −0.020.", "In its projected form, r²SCAN sees the spin density only along the direction that is being tested, so a tilt of the spins away from that direction has no exchange field.", "The finest k-mesh has 1,024 points, with a smearing of 0.05 eV. The directions are compared by their free energies at that smearing. The PAW data and the cutoff, of 627 eV, are the defaults of the DFT code.", "The remaining notes are on the crystal's structure and ground state.", "The magnetic order is undecided, since the lowest states are too close to rank with confidence."]}, "run_times": {"this_property": ["r²SCAN single point (12 atoms, 128 k-points, spin-polarised): 7 s on 16 vCPUs (Intel Xeon).", "NumPy and SciPy, dipolar sum over the spin density: 2 s on 16 vCPUs (Intel Xeon).", "r²SCAN single point with force-theorem magnetic anisotropy, continued from the converged state, 2 runs (12 atoms, 128 k-points, spin-polarised): 12 s and 43 s (1,024-point k-mesh for the non-self-consistent bands) on 16 vCPUs (Intel Xeon).", "r²SCAN+SOC single point, 2 runs (12 atoms, 1,024 k-points, non-collinear): 85 s to 3.0 min each on 16 vCPUs (Intel Xeon).", "Together these used 88 vCPU-minutes."]}}